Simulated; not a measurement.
{"what": "The passage of one Sn atom through monolayer 1H-MoS₂ with O in place of both S atoms of one column.", "series": ["Metals through monolayer 1H-MoS₂ with O in place of both S atoms of one column (the metal changes)", "Sn through openings in monolayer 1H-MoS₂ (the opening changes)"], "method": "Plane-wave PAW DFT in our DFT code, with a smooth cutoff about 540 eV, Gaussian smearing of 0.01 eV, a dipole correction and a search for lower electronic states at each minimum and top. Structures, and every value that names no other method, are from r²SCAN+rVV10 on Γ alone, at its own lattice constant. The values of HSE06+rVV10, rev-vdW-DF2, RPBE are single points at those structures, and not their own minima or saddles. HSE06's rVV10 has our DFT code's own fitted damping. RPBE has no dispersion. Each value under energies includes the change that r²SCAN+rVV10 gave on a Γ-centred 3×3 k-mesh. The periodic cell is neutral, with one guest, and the sheet free-standing, with no substrate, metal film or field. Energies are static, with no zero-point or thermal terms, and with collinear spin and no spin–orbit coupling.", "search": "The learned potential PET-MAD-S 1.6 proposed the structures: it dropped the atom on up to ten spots of each face (or of one, where they're alike) and put it at 16 random places in the sheet, all within 2.4 Å of the defect's middle, and relaxed 14 ways through, of which 3 had their minima relaxed in DFT. The minima and tops given here were then relaxed in r²SCAN+rVV10, with every atom free and the cell fixed, the tops by a climbing elastic band. The atom was also dropped into the widest channel in r²SCAN+rVV10 itself. The path is the lowest over all those hops, which may be joined through copies by symmetry. Hops that looked far lower than the highest weren't climbed. No path was tried on which the atom stays behind in place of one of the sheet's, so a lower route may exist.", "lab_check": "The barriers are unchecked, as we found no measured one for a metal's passage through a known opening. Against related measurements, mostly on supported sheets or bulk crystals, r²SCAN+rVV10 missed two of our marks. Taking a top under the free atom's energy plus 0.3 eV as passable, it gave 4 of 5 reported outcomes (3 of them inferred with DFT's help), but not the only one that was blocked, Au at bilayer silica. For K on graphene it gave a binding 46% (0.46 eV) stronger, and a height just over 7% lower, than those on graphite, against marks of 25% and 7%. It met our marks on 6 bond lengths in graphene's holes (1.2% off on average; 4 are EXAFS fits of N-doped carbon powders) and on adatoms' sites and magnetism (5 of 6 right, but not Co's site).", "known_errors": "The search can miss a lower path or minimum. A second one, with other random starts and twice the effort, moved 5 of 58 random cases' barriers by over 0.1 eV: one down by 0.4 eV (53%), and four up by 8 to 14%. Another learned potential led DFT to a barrier over 0.1 eV lower in 2 of 27 (by 4 to 5%), and to such a deeper minimum in 1 of 28 (by 7% of its binding). Cells about twice as large moved 10 barriers by 0.05 eV on average (1.5% of their mean, but 45% of the smallest), and their binding energies by up to 7%, though the cases that depend most on the k-mesh weren't among them. In 4 cases VASP, on the same structures, differed by up to 0.02 eV in the barrier (at most 8%) and up to 0.13 eV in the binding energy (29% of that one).", "definitions": "A minimum counts if the guest has pulled none of the sheet's atoms from its place and lies within 3.2 Å of the defect's axis, or else only where no other was found. A landing is the lowest such one that an atom dropped from that side relaxed into, which can lie within the sheet, or at which the proposed paths stopped at over 2.1 Å from the middle on that side, if the way from there has the same top. A barrier is the path's top over that landing, so it leaves out the energy to get away again afterwards. The binding energy is the free atom's and the empty sheet's, less that of the deepest minimum that counts, which needn't lie on the path. A height is over the sheet's middle plane, as that lies about the atom. The solid metal is β-Sn.", "empty_sheet": {"cell": "Mo27S52O2", "unstrained_lattice_constant_A": 3.172, "faces_are_alike": true, "widest_straight_channel_radius_to_the_nuclei_A": 1.77, "cell_moment_muB": {"r²SCAN+rVV10": 0.0, "HSE06+rVV10": 0.0, "rev-vdW-DF2": 0.0, "RPBE": 0.0}, "highest_filled_and_lowest_empty_level_from_the_upper_vacuum_eV": {"r²SCAN+rVV10": [-6.11, -4.48], "HSE06+rVV10": [-6.43, -4.36]}, "about": "This is the lowest form that was found from starts near the plain cut. One whose atoms have hopped to other sites could be lower.", "largest_move_as_the_opening_relaxed_A": 0.16}, "free_atom_moment_muB": {"r²SCAN+rVV10": 2.0, "HSE06+rVV10": 2.0, "rev-vdW-DF2": 2.0, "RPBE": 2.0}, "outcome": "In r²SCAN+rVV10 the cell's moment is 2 μB at the upper landing and 0 at the top, so the barrier assumes that the spin changes freely on the way.", "energies": {"barrier_from_above_eV": {"r²SCAN+rVV10": 5.54, "HSE06+rVV10": 4.75, "rev-vdW-DF2": 5.44, "RPBE": 5.69}, "binding_energy_eV": {"r²SCAN+rVV10": 1.4, "HSE06+rVV10": 1.35, "rev-vdW-DF2": 1.42, "RPBE": 0.65}, "top_over_the_free_atom_eV": {"r²SCAN+rVV10": 4.13, "HSE06+rVV10": 3.39, "rev-vdW-DF2": 4.02, "RPBE": 5.04}, "deepest_minimum_over_the_solid_metal_eV": {"r²SCAN+rVV10": 1.99}, "top_over_the_solid_metal_eV": {"r²SCAN+rVV10": 7.52}, "deepest_minimum_over_an_adatom_on_the_perfect_sheet_eV": {"r²SCAN+rVV10": -0.21, "HSE06+rVV10": -0.2, "rev-vdW-DF2": -0.21, "RPBE": -0.01}, "top_over_an_adatom_on_the_perfect_sheet_eV": {"r²SCAN+rVV10": 5.32, "HSE06+rVV10": 4.55, "rev-vdW-DF2": 5.23, "RPBE": 5.68}}, "agreement": {"barrier_from_above": "The 4 functionals span 0.94 eV (17% of r²SCAN+rVV10's value), and agree on the sign.", "binding_energy": "The 4 functionals span 0.77 eV (55% of r²SCAN+rVV10's value), and agree on the sign.", "top_over_the_free_atom": "The 4 functionals span 1.65 eV (40% of r²SCAN+rVV10's value), and agree on the sign."}, "rates": {"about": "log₁₀ of the passages a second of an atom at the upper landing, by Arrhenius's law with an assumed, and not calculated, attempt frequency of 10¹³ per second. It leaves out getting away on the far side, and the atom's leaving by easier ways.", "at_100_C": {"r²SCAN+rVV10": -61.8, "HSE06+rVV10": -51.2, "rev-vdW-DF2": -60.5, "RPBE": -63.8, "spread_in_decades": 12.7}, "at_400_C": {"r²SCAN+rVV10": -28.5, "HSE06+rVV10": -22.6, "rev-vdW-DF2": -27.7, "RPBE": -29.6, "spread_in_decades": 7.0}}, "landing_from_above": {"height_A": 3.36, "nearest_neighbours_A": {"O": [2.16]}, "guest_hirshfeld_moment_muB": 1.05, "guest_bader_charge_e": 0.59, "largest_move_of_a_sheet_atom_A": 0.05, "cell_moment_muB": {"r²SCAN+rVV10": 2.0, "HSE06+rVV10": 2.0, "rev-vdW-DF2": 2.0, "RPBE": 2.0}, "highest_filled_and_lowest_empty_level_from_the_upper_vacuum_eV": {"r²SCAN+rVV10": [-4.52, -4.33], "HSE06+rVV10": [-4.63, -4.22]}}, "top_of_the_path": {"height_A": 1.15, "nearest_neighbours_A": {"O": [1.92], "Mo": [2.56, 2.9, 2.9]}, "guest_hirshfeld_moment_muB": 0.0, "guest_bader_charge_e": 1.17, "sheet_bonds_opened": ["Mo–O from 2.06 to 4.42 Å", "Mo–O from 2.06 to 3.62 Å"], "sheet_bonds_made": ["Mo–S from 4.10 to 2.50 Å", "Mo–S from 4.10 to 2.62 Å"], "largest_move_of_a_sheet_atom_A": 1.59, "cell_moment_muB": {"r²SCAN+rVV10": 0.0, "HSE06+rVV10": 0.0, "rev-vdW-DF2": 0.0, "RPBE": 0.0}, "highest_filled_and_lowest_empty_level_from_the_upper_vacuum_eV": {"r²SCAN+rVV10": [-5.41, -4.77], "HSE06+rVV10": [-5.65, -4.57]}, "energy_of_bending_the_sheet_alone_eV": 7.44}, "path": {"about": "From above to below, in r²SCAN+rVV10, without the finer mesh. Energies count from the landing from above, and the images' include the smearing's entropy.", "steps": [{"minimum_eV": 0.0, "height_A": 3.36, "nearest_neighbours_A": {"O": [2.16]}}, {"hop": "climbed", "top_eV": 5.49, "images_height_A": [3.36, 3.1, 2.75, 2.65, 2.6, 2.21, 1.15, 0.46, 0.02], "images_eV": [0.0, 0.24, 0.19, 1.0, 2.39, 4.04, 5.49, 5.3, 5.23], "images_cell_moment_muB": [2.0, 2.0, 0.0, 0.0, 2.0, 0.0, 0.0, 0.0, 0.0], "its_dips_relaxed": [{"minimum_eV": 0.18, "height_A": 2.71, "nearest_neighbours_A": {"O": [2.04], "Mo": [2.98]}}]}, {"minimum_eV": 5.23, "height_A": 0.02, "nearest_neighbours_A": {"O": [2.0, 2.0], "Mo": [2.43, 2.68, 2.69]}}, {"hop": "a copy of another by symmetry", "top_eV": 5.49, "images_height_A": [-0.02, -0.46, -1.15, -2.21, -2.6, -2.65, -2.75, -3.1, -3.36], "images_eV": [5.23, 5.3, 5.49, 4.04, 2.39, 1.0, 0.19, 0.24, 0.0], "images_cell_moment_muB": [0.0, 0.0, 0.0, 0.0, 2.0, 0.0, 0.0, 2.0, 2.0], "its_dips_relaxed": [{"minimum_eV": 0.18, "height_A": -2.71, "nearest_neighbours_A": {"O": [2.04], "Mo": [2.98]}}]}, {"minimum_eV": 0.0, "height_A": -3.36, "nearest_neighbours_A": {"O": [2.16]}}], "crosses_this_far_from_the_axis_A": 1.0, "higher_paths_tops_eV": [5.73, 5.74]}, "structures": {"about": "Cartesian positions in Å, from r²SCAN+rVV10, of the guest and of 24 of the sheet's atoms about its way.", "cell": [[14.276, 8.242, 0.0], [-14.276, 8.242, 0.0], [0.0, 0.0, 17.0]], "empty": ["Mo 3.14 -1.81 0.00", "Mo 1.46 0.84 0.00", "S 3.10 0.01 1.55", "S 3.10 0.01 -1.55", "Mo 4.72 0.92 0.00", "Mo -1.46 0.84 0.00", "O 0.00 0.00 1.17", "O 0.00 0.00 -1.17", "Mo -3.16 3.63 0.00", "S -1.56 2.68 1.55", "S -1.56 2.68 -1.55", "Mo 0.00 3.63 0.00", "S 1.56 2.68 1.55", "S 1.56 2.68 -1.55", "Mo 3.16 3.63 0.00", "Mo -3.14 -1.81 0.00", "S -1.54 -2.69 1.55", "S -1.54 -2.69 -1.55", "Mo 1.57 -4.55 0.00", "Mo 0.00 -1.69 0.00", "S 1.54 -2.69 1.55", "S 1.54 -2.69 -1.55", "S -3.10 0.01 1.55", "S -3.10 0.01 -1.55"], "landing_from_above": ["Sn 0.01 0.00 3.38", "Mo 3.13 -1.81 -0.01", "Mo 1.50 0.86 -0.02", "S 3.09 0.02 1.55", "S 3.12 0.01 -1.57", "Mo 4.73 0.92 0.00", "Mo -1.50 0.86 -0.02", "O 0.00 0.00 1.22", "O 0.00 0.00 -1.12", "Mo -3.16 3.63 0.00", "S -1.56 2.67 1.55", "S -1.57 2.69 -1.57", "Mo 0.00 3.62 -0.01", "S 1.56 2.67 1.55", "S 1.57 2.69 -1.57", "Mo 3.16 3.63 0.00", "Mo -3.13 -1.81 -0.01", "S -1.53 -2.69 1.55", "S -1.55 -2.71 -1.57", "Mo 1.57 -4.55 0.00", "Mo 0.00 -1.73 -0.02", "S 1.53 -2.68 1.55", "S 1.55 -2.71 -1.57", "S -3.09 0.02 1.55", "S -3.12 0.01 -1.57"], "top_of_the_path": ["Sn 0.87 0.50 1.38", "Mo 3.22 -1.90 0.10", "Mo 2.83 1.63 0.19", "S 3.62 -0.16 1.72", "S 3.27 -0.07 -1.43", "Mo 5.12 0.68 0.01", "Mo -1.74 0.74 0.15", "O -0.77 -0.45 1.68", "O -0.20 -0.12 -0.71", "Mo -3.14 3.59 0.03", "S -1.59 2.66 1.65", "S -1.52 2.59 -1.42", "Mo -0.03 3.74 0.10", "S 1.67 3.21 1.72", "S 1.58 2.87 -1.43", "Mo 3.14 4.09 0.01", "Mo -3.27 -1.89 -0.01", "S -1.78 -2.90 1.59", "S -1.63 -2.74 -1.56", "Mo 1.54 -4.51 0.03", "Mo -0.23 -1.88 0.15", "S 1.51 -2.71 1.65", "S 1.49 -2.61 -1.42", "S -3.40 -0.09 1.59", "S -3.19 -0.04 -1.56"]}, "run_times": ["relaxation with r²SCAN+rVV10 in our DFT code (3 atoms): 6 s on 8 vCPUs (AMD EPYC).", "starting structures, relaxed by the learned potential PET-MAD-S 1.6 (81 atoms): 46 s on 4 vCPUs (AMD EPYC).", "r²SCAN+rVV10 relaxations in our DFT code, with searches for lower electronic states, 14 runs (81 to 82 atoms): 117 to 916 s each on 16 vCPUs (AMD EPYC, Intel Xeon).", "a search for resting places and paths, by the learned potential PET-MAD-S 1.6 (82 atoms): 2,431 s on 8 vCPUs (AMD EPYC).", "r²SCAN+rVV10 climbing elastic band in our DFT code, with a search for lower electronic states at its top, 5 runs (82 atoms): 1,703 to 5,840 s each on 16 vCPUs (AMD EPYC, Intel Xeon).", "single points in our DFT code, with searches for lower electronic states, by r²SCAN+rVV10, rev-vdW-DF2, RPBE, 4 runs (1 to 82 atoms): 248 to 1,237 s each on 16 vCPUs (AMD EPYC, Intel Xeon).", "HSE06+rVV10 single point in our DFT code, started from r²SCAN+rVV10's, with searches for lower electronic states, 2 runs (82 atoms): 68 to 167 s each on one H100.", "single points in our DFT code, with searches for lower electronic states, by r²SCAN+rVV10 (81 atoms): 610 s on 16 vCPUs (Intel Xeon).", "HSE06+rVV10 single point in our DFT code, started from r²SCAN+rVV10's, with searches for lower electronic states, 2 runs (1 to 81 atoms): 38 to 44 s each on one H200.", "r²SCAN+rVV10 relaxation of the solid metal in our DFT code (2 atoms): 47 s on 8 vCPUs (AMD EPYC)."]}